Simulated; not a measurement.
{"material": "HfH₂ on Ge(001)", "family": "metallic compounds on silicon and germanium", "design": {"semiconductor": "Ge", "face": "(001)", "contact": "HfH2"}, "name": "HfH₂ on Ge(001)", "semiconductor": "Ge", "semiconductor_face": "(001)", "contact": "HfH2", "contact_structure": "relaxed from COD 2310961", "contact_space_group": "I4/mmm", "spin": "none, so any magnetic order is left out", "terminating_element": null, "segregated_element": null, "method": "Periodic cells of alternating semiconductor and contact, each with two interfaces and its own orientation of the contact, which takes the strain. The learned potential PET-MAD chose each cell's endings and arrangement. Our DFT code then relaxed all but the semiconductor's middle in r²SCAN (PAW, 480 eV). A barrier joins r²SCAN's Fermi level to the bulk's HSE06 band edges through the electrostatic potential in that middle, with spin–orbit coupling in the valence edge. It and the interface energy are means of the cell's two interfaces. The interface energy is against the bulk semiconductor and the strained contact, whose strain energy is the learned potential's, at the chemical potentials given, which are in the middle of any range that is left free, and against the pure element for any added atoms. That with no reservoir has each cell at the potentials that favour it least, of those that the two crystals allow. A relaxation has settled once its forces are under 0.12 eV/Å and the next step promises under 0.03 eV, or once they are under 0.35 eV/Å and two steps have gained under 0.03 eV.", "check_against_measurements": {"summary": "This method failed its comparison with measurements on such contacts. Against published barriers of 12 compound contacts on Si and Ge, half of them sputtered nitrides and most with one reading, it was 0.30 eV off (root mean square). The difference between two contacts was 0.36 eV off, which is worse than the 0.26 eV of predicting none, and had the right sign in only 7 of 18 pairs that differ by 0.2 eV or more. Three of the nitrides, including the worst miss, had an amorphous layer at the interface, which the calculation lacks, but it fails without them too. SiGe and interface energies are unchecked. So these values are this method's, and aren't known to be a real contact's.", "properties": {}}, "known_limit": "In the comparison with measurements, six of the seven contacts on Ge whose electron barriers were calculated under 0.35 eV measure 0.49 to 0.60 eV. So a low calculated electron barrier on Ge, or a high one for holes, is probably not a real contact's.", "notes": ["every interface is clean and at 0 K; the search lets the outer 3 to 4 Å of each crystal mix, which for a reactive metal can take up most or all of the contact, as that may be only 11 Å thick", "the search is short and can miss the lowest arrangement, and the barriers have no image lowering or band bending", "the k-mesh is shifted to leave out the zone's centre, so states at a band's very edge aren't sampled; a negative barrier means that the Fermi level lies in the band, and its size is rough", "VASP supplied the band edges' small steps from the k-mesh to the true extrema, and the spin–orbit shift"], "caution": "Some of these results are doubtful; see the notes after them.", "electron_barrier_eV": 0.44, "hole_barrier_eV": 0.21, "hse06_band_gap_eV": 0.65, "interface_energy_J_per_m2": 0.88, "interface_energy_with_no_reservoir_J_per_m2": 1.1, "values_are": "means over the cells", "cells_without_a_result": 0, "barrier_standard_error_eV": 0.07, "barrier_standard_error_is": "from the 0.14 eV by which such a contact's cells usually scatter", "chemical_potentials_against_the_elements_eV": {"Ge": 0.0, "Hf": -0.8, "H": -0.4}, "cells": [{"contact_face": "(101)", "contact_strains_percent": [2.7, -1.7], "area_angstrom2": 48.3, "formula": "H48Ge48Hf25", "electron_barrier_eV": 0.41, "hole_barrier_eV": 0.24, "interface_energy_J_per_m2": 0.97, "k_mesh": [6, 4, 1], "largest_force_eV_per_angstrom": 0.082, "relaxation_settled": true, "thickest_mixed_layer_angstrom": 0.0, "contact_atoms": 73, "contact_atoms_over_3.6_angstrom_from_the_semiconductors": 45, "structure_from_the_learned_potential": {"lattice_angstrom": [[4.013, 4.013, 0.0], [-8.027, 4.013, 0.0], [-1.566, 4.096, 36.495]], "species": ["H", "H", "H", "H", "H", "H", "H", "H", "H", "H", "Hf", "Hf", "Hf", "Hf", "Hf", "H", "H", "H", "H", "Ge", "Ge", "Ge", "Ge", "Ge", "Ge", "Ge", "Ge", "Ge", "Ge", "Ge", "Ge", "Ge", "Ge", "Ge", "Ge", "Ge", "Ge", "Ge", "Ge", "Ge", "Ge", "Ge", "Ge", "Ge", "Ge", "Ge", "Ge", "Ge", "Ge", "Ge", "Ge", "Ge", "Ge", "Ge", "Ge", "Ge", "Ge", "Ge", "Ge", "Ge", "Ge", "Ge", "Ge", "Ge", "Ge", "Ge", "Ge", "H", "H", "H", "H", "Hf", "Hf", "Hf", "Hf", "Hf", "H", "H", "H", "H", "H", "H", "H", "H", "H", "H", "Hf", "Hf", "Hf", "Hf", "Hf", "H", "H", "H", "H", "H", "H", "H", "H", "H", "H", "Hf", "Hf", "Hf", "Hf", "Hf", "H", "H", "H", "H", "H", "H", "H", "H", "H", "H", "Hf", "Hf", "Hf", "Hf", "Hf"], "cartesian_positions_angstrom": [[-5.069, 3.138, -14.212], [0.568, 1.55, -14.16], [-4.261, 6.362, -14.134], [1.373, 4.764, -14.102], [-1.84, 3.951, -14.057], [-1.35, 2.099, -12.801], [1.847, 2.852, -12.808], [-7.008, 3.587, -12.803], [-0.534, 5.185, -12.778], [-3.724, 4.43, -12.755], [-5.105, 3.024, -12.224], [0.484, 1.471, -12.104], [-4.391, 6.233, -12.061], [1.334, 4.744, -12.051], [-1.915, 3.906, -11.919], [-5.67, 4.778, -11.647], [-0.013, 3.406, -11.565], [3.194, 4.066, -11.497], [-3.354, 2.545, -11.405], [-2.51, 6.029, -10.095], [-1.196, 1.962, -9.835], [1.674, 2.092, -9.739], [-1.955, 4.049, -8.658], [-6.042, 3.95, -8.565], [2.028, 4.102, -8.419], [-3.983, 3.947, -7.2], [-0.028, 4.133, -7.092], [-3.971, 7.981, -7.042], [-4.009, 5.947, -5.698], [0.003, 2.037, -5.706], [-0.0, 6.07, -5.65], [-2.007, 2.007, -4.257], [-2.007, 6.02, -4.257], [-6.02, 6.02, -4.257], [-2.007, 4.013, -2.838], [-6.02, 4.013, -2.838], [2.007, 4.013, -2.838], [0.0, 0.0, -1.419], [0.0, 4.013, -1.419], [-4.013, 4.013, -1.419], [0.0, 2.007, 0.0], [0.0, 6.02, 0.0], [-4.013, 6.02, 0.0], [-2.007, 6.02, 1.419], [2.007, 2.007, 1.419], [-2.007, 2.007, 1.419], [-6.02, 4.013, 2.838], [2.007, 4.013, 2.838], [-2.007, 4.013, 2.838], [0.0, 4.013, 4.257], [-4.013, 4.013, 4.257], [-8.027, 4.013, 4.257], [-0.028, 6.014, 5.68], [-4.015, 6.024, 5.697], [0.016, 2.008, 5.673], [-2.01, 1.952, 7.055], [2.003, 2.082, 7.131], [-2.019, 5.991, 7.148], [-6.066, 4.066, 8.477], [-1.99, 3.883, 8.508], [1.978, 4.083, 8.622], [-4.037, 3.92, 9.85], [0.018, 0.066, 10.0], [-0.061, 3.967, 10.069], [-3.65, 5.933, 11.157], [-0.818, 6.044, 11.256], [0.491, 2.0, 11.522], [-2.69, 1.437, 12.836], [-5.224, 3.938, 12.925], [-2.018, 4.59, 13.0], [-4.379, 7.235, 13.071], [-0.118, 4.092, 13.356], [-3.371, 3.253, 13.475], [-5.664, 5.784, 13.494], [-2.513, 6.527, 13.542], [-0.931, 0.968, 13.641], [1.693, 3.574, 14.188], [-1.5, 2.815, 14.211], [-7.06, 4.417, 14.236], [-3.881, 5.151, 14.247], [-0.682, 5.902, 14.237], [-0.203, 4.06, 15.489], [-3.416, 3.25, 15.534], [-5.806, 5.665, 15.563], [-2.611, 6.465, 15.596], [-0.989, 0.861, 15.632], [-0.752, 5.892, 16.242], [-1.565, 2.72, 16.258], [-7.164, 4.301, 16.286], [-3.972, 5.102, 16.268], [1.625, 3.494, 16.251], [1.089, 5.348, 16.921], [0.276, 2.138, 16.934], [-5.324, 3.726, 16.937], [-2.127, 4.55, 16.927], [-4.543, 6.951, 16.937], [-0.84, 5.815, 18.287], [-1.644, 2.607, 18.292], [-7.266, 4.204, 18.309], [-4.057, 5.012, 18.3], [1.566, 3.406, 18.287], [1.004, 5.252, 18.954], [0.196, 2.04, 18.962], [-5.422, 3.639, 18.967], [-2.213, 4.453, 18.959], [-4.625, 6.854, 18.97], [2.847, 4.689, 19.639], [-5.984, 5.489, 19.636], [-3.571, 3.083, 19.629], [-0.362, 3.892, 19.618], [-2.776, 6.293, 19.642], [0.932, 5.159, 20.99], [0.126, 1.944, 20.993], [-5.496, 3.543, 21.003], [-2.301, 4.37, 20.992], [-4.699, 6.76, 21.005], [2.787, 4.598, 21.672], [-6.065, 5.369, 21.667], [-3.655, 2.99, 21.66], [-0.465, 3.793, 21.638], [-2.862, 6.214, 21.687]]}, "structure_relaxed_in_r2scan": {"lattice_angstrom": [[4.013, 4.013, 0.0], [-8.027, 4.013, 0.0], [-1.657, 4.074, 36.465]], "species": ["H", "H", "H", "H", "H", "H", "H", "H", "H", "H", "Hf", "Hf", "Hf", "Hf", "Hf", "H", "H", "H", "H", "Ge", "Ge", "Ge", "Ge", "Ge", "Ge", "Ge", "Ge", "Ge", "Ge", "Ge", "Ge", "Ge", "Ge", "Ge", "Ge", "Ge", "Ge", "Ge", "Ge", "Ge", "Ge", "Ge", "Ge", "Ge", "Ge", "Ge", "Ge", "Ge", "Ge", "Ge", "Ge", "Ge", "Ge", "Ge", "Ge", "Ge", "Ge", "Ge", "Ge", "Ge", "Ge", "Ge", "Ge", "Ge", "Ge", "Ge", "Ge", "H", "H", "H", "H", "Hf", "Hf", "Hf", "Hf", "Hf", "H", "H", "H", "H", "H", "H", "H", "H", "H", "H", "Hf", "Hf", "Hf", "Hf", "Hf", "H", "H", "H", "H", "H", "H", "H", "H", "H", "H", "Hf", "Hf", "Hf", "Hf", "Hf", "H", "H", "H", "H", "H", "H", "H", "H", "H", "H", "Hf", "Hf", "Hf", "Hf", "Hf"], "cartesian_positions_angstrom": [[-5.049, 3.119, -14.185], [0.583, 1.522, -14.153], [-4.234, 6.339, -14.137], [1.385, 4.733, -14.076], [-1.827, 3.925, -14.04], [-1.36, 2.078, -12.79], [1.817, 2.844, -12.793], [-7.019, 3.592, -12.806], [-0.536, 5.182, -12.75], [-3.74, 4.416, -12.745], [-5.139, 3.014, -12.207], [0.464, 1.45, -12.089], [-4.422, 6.216, -12.062], [1.32, 4.731, -12.026], [-1.935, 3.9, -11.91], [-5.691, 4.772, -11.593], [-0.031, 3.408, -11.519], [3.194, 4.065, -11.476], [-3.378, 2.529, -11.364], [-2.678, 6.034, -10.074], [-1.164, 1.981, -9.786], [1.627, 2.078, -9.703], [-1.959, 4.073, -8.66], [-6.006, 3.93, -8.581], [2.013, 4.096, -8.42], [-3.974, 3.958, -7.178], [-0.034, 4.135, -7.086], [-3.952, 7.987, -7.064], [-4.005, 5.962, -5.693], [0.003, 2.039, -5.715], [-0.002, 6.07, -5.639], [-2.007, 2.007, -4.257], [-2.007, 6.02, -4.257], [-6.02, 6.02, -4.257], [-2.007, 4.013, -2.838], [-6.02, 4.013, -2.838], [2.007, 4.013, -2.838], [0.0, 0.0, -1.419], [0.0, 4.013, -1.419], [-4.013, 4.013, -1.419], [0.0, 2.007, 0.0], [0.0, 6.02, 0.0], [-4.013, 6.02, 0.0], [-2.007, 6.02, 1.419], [2.007, 2.007, 1.419], [-2.007, 2.007, 1.419], [-6.02, 4.013, 2.838], [2.007, 4.013, 2.838], [-2.007, 4.013, 2.838], [0.0, 4.013, 4.257], [-4.013, 4.013, 4.257], [-8.027, 4.013, 4.257], [-0.029, 6.015, 5.682], [-4.021, 6.022, 5.698], [0.013, 2.0, 5.665], [-2.009, 1.952, 7.043], [1.991, 2.061, 7.126], [-2.022, 5.984, 7.154], [-6.088, 4.05, 8.498], [-1.982, 3.877, 8.508], [1.959, 4.072, 8.6], [-4.027, 3.923, 9.85], [-0.025, 0.075, 10.012], [-0.056, 3.942, 10.084], [-3.624, 5.942, 11.133], [-0.843, 6.034, 11.218], [0.656, 1.984, 11.511], [-2.646, 1.474, 12.801], [-5.207, 3.95, 12.91], [-1.983, 4.606, 12.959], [-4.35, 7.261, 13.024], [-0.077, 4.118, 13.35], [-3.334, 3.283, 13.465], [-5.616, 5.814, 13.496], [-2.476, 6.566, 13.526], [-0.885, 0.99, 13.647], [1.73, 3.601, 14.182], [-1.475, 2.836, 14.19], [-7.029, 4.424, 14.242], [-3.827, 5.172, 14.228], [-0.652, 5.937, 14.228], [-0.169, 4.096, 15.478], [-3.38, 3.288, 15.516], [-5.788, 5.696, 15.573], [-2.579, 6.5, 15.592], [-0.958, 0.891, 15.625], [-0.723, 5.935, 16.227], [-1.529, 2.758, 16.241], [-7.123, 4.337, 16.295], [-3.936, 5.141, 16.264], [1.658, 3.527, 16.243], [1.114, 5.374, 16.904], [0.3, 2.165, 16.924], [-5.294, 3.754, 16.929], [-2.098, 4.579, 16.903], [-4.518, 6.976, 16.936], [-0.848, 5.823, 18.272], [-1.651, 2.61, 18.272], [-7.276, 4.205, 18.311], [-4.067, 5.016, 18.295], [1.56, 3.41, 18.278], [0.996, 5.252, 18.934], [0.187, 2.038, 18.954], [-5.431, 3.637, 18.968], [-2.222, 4.452, 18.94], [-4.635, 6.85, 18.973], [2.829, 4.679, 19.628], [-6.0, 5.479, 19.636], [-3.584, 3.074, 19.612], [-0.374, 3.884, 19.596], [-2.79, 6.279, 19.635], [0.874, 5.123, 20.97], [0.069, 1.908, 20.983], [-5.56, 3.506, 21.004], [-2.364, 4.331, 20.977], [-4.759, 6.725, 21.003], [2.721, 4.558, 21.663], [-6.131, 5.326, 21.666], [-3.726, 2.943, 21.641], [-0.537, 3.747, 21.611], [-2.926, 6.163, 21.678]]}}, {"contact_face": "(101)", "contact_strains_percent": [6.0, -4.8], "area_angstrom2": 48.3, "formula": "H48Ge51Hf25", "electron_barrier_eV": 0.42, "hole_barrier_eV": 0.24, "interface_energy_J_per_m2": 0.86, "k_mesh": [6, 4, 1], "largest_force_eV_per_angstrom": 0.08, "relaxation_settled": true, "thickest_mixed_layer_angstrom": 0.0, "contact_atoms": 73, "contact_atoms_over_3.6_angstrom_from_the_semiconductors": 45, "structure_from_the_learned_potential": {"lattice_angstrom": [[4.013, 4.013, 0.0], [-8.027, 4.013, 0.0], [2.943, 0.477, 37.907]], "species": ["H", "H", "H", "H", "H", "H", "H", "H", "H", "H", "Hf", "Hf", "Hf", "Hf", "Hf", "H", "H", "H", "H", "Ge", "Ge", "Ge", "Ge", "Ge", "Ge", "Ge", "Ge", "Ge", "Ge", "Ge", "Ge", "Ge", "Ge", "Ge", "Ge", "Ge", "Ge", "Ge", "Ge", "Ge", "Ge", "Ge", "Ge", "Ge", "Ge", "Ge", "Ge", "Ge", "Ge", "Ge", "Ge", "Ge", "Ge", "Ge", "Ge", "Ge", "Ge", "Ge", "Ge", "Ge", "Ge", "Ge", "Ge", "Ge", "Ge", "Ge", "Ge", "Ge", "Ge", "Ge", "H", "H", "H", "H", "Hf", "Hf", "Hf", "Hf", "Hf", "H", "H", "H", "H", "H", "H", "H", "H", "H", "H", "Hf", "Hf", "Hf", "Hf", "Hf", "H", "H", "H", "H", "H", "H", "H", "H", "H", "H", "Hf", "Hf", "Hf", "Hf", "Hf", "H", "H", "H", "H", "H", "H", "H", "H", "H", "H", "Hf", "Hf", "Hf", "Hf", "Hf"], "cartesian_positions_angstrom": [[-2.98, 4.913, -14.208], [-0.586, 2.488, -14.16], [0.23, 5.703, -14.134], [2.62, 3.285, -14.107], [-6.206, 4.095, -14.058], [1.354, 1.918, -12.806], [-1.843, 1.167, -12.813], [-1.01, 4.442, -12.802], [-3.473, 6.855, -12.779], [-4.298, 3.599, -12.756], [-2.91, 5.001, -12.222], [-0.473, 2.538, -12.106], [0.387, 5.808, -12.065], [2.686, 3.279, -12.055], [-6.105, 4.122, -11.928], [-2.346, 3.246, -11.641], [0.02, 0.603, -11.567], [0.827, 3.961, -11.499], [-4.664, 5.478, -11.41], [-1.489, 6.019, -10.098], [1.217, 2.057, -9.836], [-1.657, 1.929, -9.741], [-6.057, 3.983, -8.658], [-1.966, 4.087, -8.569], [2.002, 3.937, -8.417], [-4.029, 4.084, -7.203], [-3.974, 7.915, -7.089], [-0.029, 4.068, -7.041], [-4.01, 5.974, -5.651], [-0.0, 1.983, -5.706], [-0.001, 6.1, -5.697], [-2.007, 2.007, -4.257], [-2.007, 6.02, -4.257], [-6.02, 6.02, -4.257], [-2.007, 4.013, -2.838], [-6.02, 4.013, -2.838], [2.007, 4.013, -2.838], [0.0, 0.0, -1.419], [0.0, 4.013, -1.419], [-4.013, 4.013, -1.419], [0.0, 2.007, 0.0], [0.0, 6.02, 0.0], [-4.013, 6.02, 0.0], [-2.007, 6.02, 1.419], [2.007, 2.007, 1.419], [-2.007, 2.007, 1.419], [-6.02, 4.013, 2.838], [2.007, 4.013, 2.838], [-2.007, 4.013, 2.838], [0.0, 4.013, 4.257], [-4.013, 4.013, 4.257], [-8.027, 4.013, 4.257], [0.0, 6.005, 5.683], [-4.018, 6.025, 5.672], [-0.01, 2.014, 5.692], [-2.015, 5.99, 7.091], [2.01, 2.026, 7.103], [-2.02, 1.997, 7.13], [-5.976, 4.002, 8.473], [-2.096, 4.006, 8.558], [2.026, 4.01, 8.577], [-0.065, 4.037, 9.902], [-7.906, 3.974, 9.932], [-4.101, 4.025, 10.046], [0.076, 2.005, 11.276], [-0.083, 5.981, 11.422], [-3.989, 6.058, 11.495], [-1.939, 1.635, 12.586], [1.96, 2.806, 12.676], [-2.023, 5.49, 12.935], [-5.486, 4.662, 14.242], [0.048, 3.18, 14.338], [3.4, 3.986, 14.419], [-3.248, 2.334, 14.497], [-4.126, 6.099, 14.761], [-1.801, 3.621, 14.904], [0.725, 1.323, 14.889], [1.466, 4.477, 14.96], [-5.01, 2.904, 15.051], [-3.604, 4.288, 15.602], [-0.435, 5.015, 15.649], [-2.847, 7.476, 15.625], [-1.168, 1.832, 15.66], [2.093, 2.642, 15.651], [-4.093, 6.18, 16.902], [0.73, 1.366, 16.945], [-1.686, 3.758, 16.977], [1.529, 4.575, 17.01], [-4.909, 2.953, 17.044], [-1.126, 1.917, 17.68], [-0.327, 5.11, 17.696], [-3.533, 4.346, 17.666], [-2.759, 7.535, 17.672], [2.097, 2.709, 17.655], [3.444, 4.088, 18.34], [0.255, 3.271, 18.346], [-2.97, 2.489, 18.345], [-2.17, 5.697, 18.35], [-5.38, 4.884, 18.338], [-1.036, 2.0, 19.71], [-0.229, 5.214, 19.72], [-3.441, 4.412, 19.701], [-2.638, 7.62, 19.706], [2.174, 2.802, 19.7], [3.541, 4.163, 20.371], [0.328, 3.362, 20.376], [-2.882, 2.567, 20.376], [-2.078, 5.776, 20.381], [-5.288, 4.973, 20.37], [-3.918, 6.336, 21.05], [0.897, 1.519, 21.041], [1.699, 4.728, 21.035], [-1.51, 3.93, 21.055], [-4.722, 3.129, 21.045], [3.653, 4.241, 22.404], [0.421, 3.453, 22.408], [-2.788, 2.652, 22.406], [-1.974, 5.862, 22.416], [-5.191, 5.065, 22.408], [-3.815, 6.405, 23.093], [0.994, 1.604, 23.069], [1.815, 4.815, 23.053], [-1.439, 4.008, 23.085], [-4.628, 3.236, 23.077]]}, "structure_relaxed_in_r2scan": {"lattice_angstrom": [[4.013, 4.013, 0.0], [-8.027, 4.013, 0.0], [3.023, 0.499, 37.881]], "species": ["H", "H", "H", "H", "H", "H", "H", "H", "H", "H", "Hf", "Hf", "Hf", "Hf", "Hf", "H", "H", "H", "H", "Ge", "Ge", "Ge", "Ge", "Ge", "Ge", "Ge", "Ge", "Ge", "Ge", "Ge", "Ge", "Ge", "Ge", "Ge", "Ge", "Ge", "Ge", "Ge", "Ge", "Ge", "Ge", "Ge", "Ge", "Ge", "Ge", "Ge", "Ge", "Ge", "Ge", "Ge", "Ge", "Ge", "Ge", "Ge", "Ge", "Ge", "Ge", "Ge", "Ge", "Ge", "Ge", "Ge", "Ge", "Ge", "Ge", "Ge", "Ge", "Ge", "Ge", "Ge", "H", "H", "H", "H", "Hf", "Hf", "Hf", "Hf", "Hf", "H", "H", "H", "H", "H", "H", "H", "H", "H", "H", "Hf", "Hf", "Hf", "Hf", "Hf", "H", "H", "H", "H", "H", "H", "H", "H", "H", "H", "Hf", "Hf", "Hf", "Hf", "Hf", "H", "H", "H", "H", "H", "H", "H", "H", "H", "H", "Hf", "Hf", "Hf", "Hf", "Hf"], "cartesian_positions_angstrom": [[-2.989, 4.928, -14.182], [-0.594, 2.508, -14.156], [0.211, 5.717, -14.137], [2.616, 3.308, -14.079], [-6.213, 4.118, -14.044], [1.361, 1.94, -12.795], [-1.813, 1.174, -12.794], [-1.001, 4.44, -12.804], [-3.473, 6.86, -12.754], [-4.28, 3.617, -12.744], [-2.877, 5.016, -12.207], [-0.457, 2.563, -12.093], [0.417, 5.824, -12.062], [2.699, 3.296, -12.033], [-6.083, 4.132, -11.92], [-2.33, 3.257, -11.594], [0.037, 0.606, -11.528], [0.827, 3.962, -11.479], [-4.64, 5.5, -11.365], [-1.327, 6.018, -10.077], [1.173, 2.033, -9.789], [-1.619, 1.94, -9.705], [-6.061, 3.959, -8.658], [-2.014, 4.102, -8.587], [2.004, 3.935, -8.422], [-4.046, 4.073, -7.179], [-3.976, 7.908, -7.086], [-0.057, 4.056, -7.066], [-4.011, 5.972, -5.639], [-0.002, 1.978, -5.715], [-0.007, 6.08, -5.694], [-2.007, 2.007, -4.257], [-2.007, 6.02, -4.257], [-6.02, 6.02, -4.257], [-2.007, 4.013, -2.838], [-6.02, 4.013, -2.838], [2.007, 4.013, -2.838], [0.0, 0.0, -1.419], [0.0, 4.013, -1.419], [-4.013, 4.013, -1.419], [0.0, 2.007, 0.0], [0.0, 6.02, 0.0], [-4.013, 6.02, 0.0], [-2.007, 6.02, 1.419], [2.007, 2.007, 1.419], [-2.007, 2.007, 1.419], [-6.02, 4.013, 2.838], [2.007, 4.013, 2.838], [-2.007, 4.013, 2.838], [0.0, 4.013, 4.257], [-4.013, 4.013, 4.257], [-8.027, 4.013, 4.257], [0.01, 6.006, 5.676], [-4.015, 6.027, 5.672], [-0.004, 2.015, 5.69], [-2.0, 5.999, 7.08], [2.013, 2.031, 7.103], [-2.012, 2.003, 7.127], [-5.976, 4.006, 8.458], [-2.073, 4.021, 8.544], [2.033, 4.016, 8.575], [-0.05, 4.06, 9.915], [-7.902, 3.971, 9.927], [-4.088, 4.046, 10.019], [0.07, 1.997, 11.268], [-0.097, 6.024, 11.425], [-3.964, 6.06, 11.502], [-1.952, 1.613, 12.549], [1.969, 2.829, 12.639], [-2.008, 5.353, 12.936], [-5.517, 4.633, 14.23], [0.028, 3.179, 14.321], [3.39, 3.963, 14.372], [-3.29, 2.319, 14.442], [-4.148, 6.076, 14.784], [-1.84, 3.584, 14.907], [0.691, 1.31, 14.873], [1.427, 4.459, 14.934], [-5.041, 2.874, 15.081], [-3.635, 4.263, 15.607], [-0.451, 4.994, 15.655], [-2.872, 7.477, 15.616], [-1.195, 1.795, 15.635], [2.053, 2.633, 15.642], [-4.125, 6.156, 16.905], [0.692, 1.336, 16.93], [-1.721, 3.746, 16.99], [1.489, 4.545, 17.002], [-4.937, 2.931, 17.054], [-1.166, 1.89, 17.663], [-0.364, 5.079, 17.704], [-3.562, 4.329, 17.674], [-2.79, 7.518, 17.676], [2.055, 2.693, 17.641], [3.408, 4.071, 18.318], [0.22, 3.247, 18.333], [-2.999, 2.471, 18.344], [-2.198, 5.687, 18.354], [-5.407, 4.874, 18.333], [-1.038, 2.003, 19.695], [-0.228, 5.219, 19.723], [-3.438, 4.418, 19.705], [-2.63, 7.628, 19.705], [2.172, 2.808, 19.686], [3.549, 4.174, 20.353], [0.332, 3.367, 20.364], [-2.872, 2.58, 20.374], [-2.069, 5.788, 20.389], [-5.275, 4.989, 20.371], [-3.908, 6.358, 21.047], [0.909, 1.53, 21.027], [1.706, 4.742, 21.013], [-1.497, 3.947, 21.05], [-4.71, 3.144, 21.049], [3.715, 4.278, 22.391], [0.476, 3.486, 22.395], [-2.733, 2.687, 22.4], [-1.918, 5.894, 22.418], [-5.131, 5.1, 22.409], [-3.751, 6.454, 23.088], [1.068, 1.647, 23.055], [1.89, 4.859, 23.028], [-1.369, 4.049, 23.082], [-4.559, 3.279, 23.078]]}}, {"contact_face": "(001)", "contact_strains_percent": [3.6, 3.6], "area_angstrom2": 64.4, "formula": "H60Ge66Hf35", "electron_barrier_eV": 0.61, "hole_barrier_eV": 0.05, "interface_energy_J_per_m2": 0.72, "k_mesh": [4, 4, 1], "largest_force_eV_per_angstrom": 0.066, "relaxation_settled": true, "thickest_mixed_layer_angstrom": 0.0, "contact_atoms": 95, "contact_atoms_over_3.6_angstrom_from_the_semiconductors": 55, "structure_from_the_learned_potential": {"lattice_angstrom": [[8.027, 0.0, 0.0], [0.0, 8.027, 0.0], [3.6, -3.207, 36.966]], "species": ["H", "H", "H", "H", "H", "H", "H", "H", "H", "H", "Hf", "Hf", "Hf", "Hf", "Hf", "H", "H", "H", "H", "H", "H", "H", "H", "H", "H", "Hf", "Hf", "Hf", "Hf", "Hf", "Ge", "Ge", "Ge", "Ge", "Ge", "Ge", "Ge", "Ge", "Ge", "Ge", "Ge", "Ge", "Ge", "Ge", "Ge", "Ge", "Ge", "Ge", "Ge", "Ge", "Ge", "Ge", "Ge", "Ge", "Ge", "Ge", "Ge", "Ge", "Ge", "Ge", "Ge", "Ge", "Ge", "Ge", "Ge", "Ge", "Ge", "Ge", "Ge", "Ge", "Ge", "Ge", "Ge", "Ge", "Ge", "Ge", "Ge", "Ge", "Ge", "Ge", "Ge", "Ge", "Ge", "Ge", "Ge", "Ge", "Ge", "Ge", "Ge", "Ge", "Ge", "Ge", "Ge", "Ge", "Ge", "Ge", "Hf", "Hf", "Hf", "Hf", "Hf", "H", "H", "H", "H", "H", "H", "H", "H", "H", "H", "Hf", "Hf", "Hf", "Hf", "Hf", "H", "H", "H", "H", "H", "H", "H", "H", "H", "H", "Hf", "Hf", "Hf", "Hf", "Hf", "H", "H", "H", "H", "H", "H", "H", "H", "H", "H", "Hf", "Hf", "Hf", "Hf", "Hf", "H", "H", "H", "H", "H", "H", "H", "H", "H", "H", "Hf", "Hf", "Hf", "Hf", "Hf"], "cartesian_positions_angstrom": [[1.21, 3.617, -14.63], [2.816, 0.374, -14.629], [6.832, 4.417, -14.625], [0.394, 1.176, -14.622], [2.016, 6.01, -14.624], [3.634, 2.816, -14.622], [5.223, 7.603, -14.624], [6.024, 1.995, -14.62], [7.628, 6.802, -14.616], [4.424, 5.216, -14.616], [2.016, 1.995, -13.593], [0.405, 5.216, -13.533], [5.242, 3.626, -13.532], [3.626, 6.8, -13.53], [6.813, 0.361, -13.529], [6.032, 1.998, -12.573], [2.016, 6.006, -12.561], [1.26, 3.583, -12.558], [0.424, 1.18, -12.55], [2.781, 0.411, -12.556], [3.61, 2.805, -12.547], [6.839, 4.441, -12.535], [5.215, 7.572, -12.534], [7.631, 6.791, -12.523], [4.435, 5.226, -12.522], [7.661, 2.81, -11.517], [4.404, 1.18, -11.506], [1.209, 7.61, -11.402], [2.832, 4.407, -11.399], [6.032, 6.006, -11.204], [6.834, 0.488, -10.415], [5.246, 3.497, -10.404], [0.45, 5.225, -10.414], [3.587, 6.792, -10.405], [2.018, 2.0, -10.175], [2.061, 8.014, -8.683], [1.97, 4.016, -8.682], [6.093, 7.351, -8.392], [5.96, 4.702, -8.39], [-0.014, 3.974, -7.173], [4.041, 8.074, -7.174], [0.098, 7.898, -7.092], [3.928, 4.151, -7.092], [3.975, 6.114, -5.652], [4.034, 2.075, -5.729], [0.041, 5.934, -5.653], [-0.019, 1.947, -5.729], [6.02, 2.007, -4.257], [6.02, 6.02, -4.257], [2.007, 2.007, -4.257], [2.007, 6.02, -4.257], [6.02, 4.013, -2.838], [6.02, 8.027, -2.838], [2.007, 4.013, -2.838], [2.007, 8.027, -2.838], [0.0, 0.0, -1.419], [0.0, 4.013, -1.419], [4.013, 0.0, -1.419], [4.013, 4.013, -1.419], [0.0, 2.007, 0.0], [0.0, 6.02, 0.0], [4.013, 2.007, 0.0], [4.013, 6.02, 0.0], [2.007, 6.02, 1.419], [2.007, 2.007, 1.419], [6.02, 6.02, 1.419], [6.02, 2.007, 1.419], [2.007, 8.027, 2.838], [2.007, 4.013, 2.838], [6.02, 8.027, 2.838], [6.02, 4.013, 2.838], [4.013, 4.013, 4.257], [4.013, 0.0, 4.257], [8.027, 4.013, 4.257], [8.027, 0.0, 4.257], [4.009, 6.02, 5.614], [4.01, 2.007, 5.736], [8.025, 6.019, 5.69], [8.023, 2.006, 5.7], [5.955, 6.107, 7.052], [2.064, 5.928, 7.057], [6.044, 2.072, 7.179], [1.973, 1.938, 7.177], [5.913, 4.158, 8.516], [2.103, 7.879, 8.518], [6.036, 0.029, 8.588], [1.978, 3.978, 8.592], [0.061, 7.336, 9.806], [7.949, 4.699, 9.807], [4.064, -0.014, 10.107], [3.952, 4.009, 10.11], [4.014, 1.996, 11.598], [5.578, 6.791, 11.832], [2.447, 5.229, 11.832], [0.794, 0.491, 11.823], [7.238, 3.501, 11.829], [-0.002, 6.008, 12.618], [3.196, 7.613, 12.821], [4.826, 4.406, 12.821], [6.394, 1.183, 12.924], [1.629, 2.808, 12.926], [1.593, 6.793, 13.939], [6.429, 5.23, 13.941], [0.808, 4.442, 13.952], [7.207, 7.579, 13.953], [5.601, 2.808, 13.968], [2.413, 1.185, 13.969], [3.251, 3.583, 13.974], [4.771, 0.415, 13.974], [4.007, 6.012, 13.98], [-0.0, 1.999, 13.988], [5.617, 6.802, 14.942], [2.399, 5.216, 14.943], [0.779, 0.362, 14.945], [7.237, 3.631, 14.948], [4.009, 1.996, 15.01], [1.596, 6.802, 16.031], [6.419, 5.219, 16.031], [8.021, 1.997, 16.034], [4.008, 6.012, 16.039], [5.628, 2.819, 16.038], [7.215, 7.605, 16.04], [0.801, 4.42, 16.039], [2.387, 1.179, 16.038], [4.811, 0.375, 16.045], [3.204, 3.619, 16.044], [3.201, 7.613, 17.082], [6.416, 1.197, 17.08], [4.812, 4.409, 17.082], [1.597, 2.798, 17.08], [-0.007, 6.011, 17.079], [2.4, 1.194, 18.141], [5.617, 2.803, 18.14], [4.007, 6.012, 18.143], [0.799, 4.407, 18.14], [7.216, 7.616, 18.141], [1.596, 6.814, 18.141], [4.809, 0.39, 18.142], [3.204, 3.61, 18.142], [-0.006, 2.0, 18.142], [6.418, 5.213, 18.14], [0.795, 0.393, 19.19], [4.007, 1.999, 19.189], [2.4, 5.209, 19.191], [7.218, 3.605, 19.189], [5.611, 6.814, 19.192], [-0.002, 2.002, 20.24], [3.203, 3.603, 20.24], [1.599, 6.816, 20.239], [6.416, 5.206, 20.239], [4.81, 0.397, 20.239], [7.22, 7.62, 20.24], [2.403, 1.198, 20.24], [0.795, 4.409, 20.241], [5.613, 2.803, 20.238], [4.003, 6.012, 20.241], [6.417, 1.199, 21.298], [1.599, 2.802, 21.301], [-0.006, 6.015, 21.301], [4.807, 4.405, 21.299], [3.201, 7.615, 21.302]]}, "structure_relaxed_in_r2scan": {"lattice_angstrom": [[8.027, 0.0, 0.0], [0.0, 8.027, 0.0], [3.595, -3.217, 36.933]], "species": ["H", "H", "H", "H", "H", "H", "H", "H", "H", "H", "Hf", "Hf", "Hf", "Hf", "Hf", "H", "H", "H", "H", "H", "H", "H", "H", "H", "H", "Hf", "Hf", "Hf", "Hf", "Hf", "Ge", "Ge", "Ge", "Ge", "Ge", "Ge", "Ge", "Ge", "Ge", "Ge", "Ge", "Ge", "Ge", "Ge", "Ge", "Ge", "Ge", "Ge", "Ge", "Ge", "Ge", "Ge", "Ge", "Ge", "Ge", "Ge", "Ge", "Ge", "Ge", "Ge", "Ge", "Ge", "Ge", "Ge", "Ge", "Ge", "Ge", "Ge", "Ge", "Ge", "Ge", "Ge", "Ge", "Ge", "Ge", "Ge", "Ge", "Ge", "Ge", "Ge", "Ge", "Ge", "Ge", "Ge", "Ge", "Ge", "Ge", "Ge", "Ge", "Ge", "Ge", "Ge", "Ge", "Ge", "Ge", "Ge", "Hf", "Hf", "Hf", "Hf", "Hf", "H", "H", "H", "H", "H", "H", "H", "H", "H", "H", "Hf", "Hf", "Hf", "Hf", "Hf", "H", "H", "H", "H", "H", "H", "H", "H", "H", "H", "Hf", "Hf", "Hf", "Hf", "Hf", "H", "H", "H", "H", "H", "H", "H", "H", "H", "H", "Hf", "Hf", "Hf", "Hf", "Hf", "H", "H", "H", "H", "H", "H", "H", "H", "H", "H", "Hf", "Hf", "Hf", "Hf", "Hf"], "cartesian_positions_angstrom": [[1.231, 3.627, -14.664], [2.806, 0.369, -14.663], [6.832, 4.425, -14.652], [0.404, 1.169, -14.645], [2.018, 6.011, -14.663], [3.634, 2.822, -14.646], [5.235, 7.595, -14.652], [6.033, 1.997, -14.642], [7.632, 6.807, -14.647], [4.434, 5.215, -14.649], [2.019, 1.997, -13.644], [0.419, 5.216, -13.604], [5.244, 3.636, -13.585], [3.619, 6.806, -13.604], [6.82, 0.36, -13.582], [6.03, 1.997, -12.617], [2.018, 6.013, -12.602], [1.255, 3.587, -12.605], [0.441, 1.177, -12.577], [2.781, 0.408, -12.603], [3.597, 2.817, -12.578], [6.846, 4.454, -12.585], [5.219, 7.57, -12.585], [7.65, 6.804, -12.562], [4.417, 5.218, -12.565], [7.654, 2.811, -11.578], [4.406, 1.184, -11.575], [1.226, 7.608, -11.429], [2.812, 4.417, -11.438], [6.032, 6.011, -11.355], [6.829, 0.464, -10.433], [5.233, 3.533, -10.437], [0.432, 5.21, -10.483], [3.605, 6.812, -10.491], [2.015, 2.002, -10.166], [1.926, 7.963, -8.668], [2.079, 4.061, -8.665], [6.072, 7.379, -8.386], [5.97, 4.658, -8.39], [0.04, 3.98, -7.211], [3.967, 8.054, -7.218], [0.044, 7.917, -7.03], [3.971, 4.126, -7.033], [3.975, 6.117, -5.651], [4.037, 2.029, -5.721], [0.039, 5.925, -5.651], [-0.025, 1.981, -5.716], [6.02, 2.007, -4.257], [6.02, 6.02, -4.257], [2.007, 2.007, -4.257], [2.007, 6.02, -4.257], [6.02, 4.013, -2.838], [6.02, 8.027, -2.838], [2.007, 4.013, -2.838], [2.007, 8.027, -2.838], [0.0, 0.0, -1.419], [0.0, 4.013, -1.419], [4.013, 0.0, -1.419], [4.013, 4.013, -1.419], [0.0, 2.007, 0.0], [0.0, 6.02, 0.0], [4.013, 2.007, 0.0], [4.013, 6.02, 0.0], [2.007, 6.02, 1.419], [2.007, 2.007, 1.419], [6.02, 6.02, 1.419], [6.02, 2.007, 1.419], [2.007, 8.027, 2.838], [2.007, 4.013, 2.838], [6.02, 8.027, 2.838], [6.02, 4.013, 2.838], [4.013, 4.013, 4.257], [4.013, 0.0, 4.257], [8.027, 4.013, 4.257], [8.027, 0.0, 4.257], [4.011, 6.019, 5.617], [4.012, 2.006, 5.737], [8.025, 6.019, 5.695], [8.022, 2.006, 5.692], [5.958, 6.111, 7.058], [2.063, 5.922, 7.057], [6.052, 2.026, 7.171], [1.967, 1.978, 7.163], [5.965, 4.132, 8.461], [2.051, 7.902, 8.458], [5.972, 0.012, 8.643], [2.042, 3.989, 8.636], [0.051, 7.365, 9.812], [7.968, 4.66, 9.811], [3.934, -0.069, 10.097], [4.076, 4.052, 10.096], [4.016, 1.995, 11.592], [5.604, 6.805, 11.919], [2.434, 5.204, 11.913], [0.802, 0.457, 11.859], [7.234, 3.527, 11.856], [0.006, 6.004, 12.78], [3.224, 7.602, 12.858], [4.812, 4.411, 12.866], [6.407, 1.179, 12.999], [1.628, 2.805, 13.004], [1.62, 6.796, 13.989], [6.414, 5.21, 13.991], [0.816, 4.447, 14.012], [7.216, 7.563, 14.011], [5.595, 2.81, 14.005], [2.437, 1.17, 14.004], [3.254, 3.581, 14.032], [4.779, 0.402, 14.029], [4.015, 6.004, 14.03], [0.002, 1.991, 14.042], [5.616, 6.798, 15.03], [2.417, 5.209, 15.033], [0.789, 0.351, 15.011], [7.24, 3.628, 15.011], [4.015, 1.99, 15.071], [1.599, 6.8, 16.074], [6.428, 5.209, 16.075], [8.026, 1.988, 16.068], [4.016, 6.005, 16.091], [5.629, 2.817, 16.072], [7.228, 7.589, 16.078], [0.798, 4.42, 16.078], [2.399, 1.164, 16.071], [4.802, 0.359, 16.089], [3.227, 3.619, 16.09], [3.204, 7.603, 17.133], [6.42, 1.187, 17.101], [4.822, 4.405, 17.136], [1.604, 2.792, 17.1], [-0.002, 6.005, 17.135], [2.394, 1.185, 18.138], [5.629, 2.791, 18.137], [4.013, 6.007, 18.158], [0.804, 4.395, 18.143], [7.216, 7.612, 18.148], [1.604, 6.802, 18.153], [4.821, 0.376, 18.147], [3.204, 3.602, 18.143], [-0.001, 1.989, 18.133], [6.42, 5.212, 18.153], [0.8, 0.385, 19.18], [4.009, 1.987, 19.159], [2.401, 5.2, 19.184], [7.226, 3.596, 19.173], [5.618, 6.809, 19.202], [-0.003, 1.995, 20.206], [3.207, 3.585, 20.206], [1.602, 6.808, 20.226], [6.424, 5.194, 20.215], [4.807, 0.395, 20.212], [7.233, 7.612, 20.22], [2.411, 1.185, 20.211], [0.796, 4.4, 20.215], [5.615, 2.79, 20.201], [3.998, 6.005, 20.222], [6.424, 1.194, 21.227], [1.603, 2.791, 21.225], [-0.003, 6.004, 21.256], [4.806, 4.391, 21.223], [3.208, 7.609, 21.258]]}}, {"contact_face": "(101)", "contact_strains_percent": [1.7, -5.5], "area_angstrom2": 64.4, "formula": "H68Ge72Hf35", "electron_barrier_eV": 0.33, "hole_barrier_eV": 0.32, "interface_energy_J_per_m2": 0.97, "k_mesh": [4, 4, 1], "largest_force_eV_per_angstrom": 0.047, "relaxation_settled": true, "thickest_mixed_layer_angstrom": 0.0, "contact_atoms": 103, "contact_atoms_over_3.6_angstrom_from_the_semiconductors": 65, "structure_from_the_learned_potential": {"lattice_angstrom": [[-8.027, 0.0, 0.0], [-4.013, -8.027, 0.0], [-3.652, -0.515, 39.865]], "species": ["H", "H", "H", "H", "H", "H", "H", "H", "H", "H", "H", "H", "H", "H", "Hf", "Hf", "Hf", "Hf", "Hf", "Hf", "Hf", "H", "H", "H", "H", "H", "H", "Ge", "Ge", "Ge", "Ge", "Ge", "Ge", "Ge", "Ge", "Ge", "Ge", "Ge", "Ge", "Ge", "Ge", "Ge", "Ge", "Ge", "Ge", "Ge", "Ge", "Ge", "Ge", "Ge", "Ge", "Ge", "Ge", "Ge", "Ge", "Ge", "Ge", "Ge", "Ge", "Ge", "Ge", "Ge", "Ge", "Ge", "Ge", "Ge", "Ge", "Ge", "Ge", "Ge", "Ge", "Ge", "Ge", "Ge", "Ge", "Ge", "Ge", "Ge", "Ge", "Ge", "Ge", "Ge", "Ge", "Ge", "Ge", "Ge", "Ge", "Ge", "Ge", "Ge", "Ge", "Ge", "Ge", "Ge", "Ge", "Ge", "Ge", "Ge", "Ge", "H", "H", "H", "H", "H", "H", "Hf", "Hf", "Hf", "Hf", "Hf", "Hf", "Hf", "H", "H", "H", "H", "H", "H", "H", "H", "H", "H", "H", "H", "H", "H", "Hf", "Hf", "Hf", "Hf", "Hf", "Hf", "Hf", "H", "H", "H", "H", "H", "H", "H", "H", "H", "H", "H", "H", "H", "H", "Hf", "Hf", "Hf", "Hf", "Hf", "Hf", "Hf", "H", "H", "H", "H", "H", "H", "H", "H", "H", "H", "H", "H", "H", "H", "Hf", "Hf", "Hf", "Hf", "Hf", "Hf", "Hf"], "cartesian_positions_angstrom": [[-7.611, -6.753, -17.214], [-10.475, -7.879, -17.184], [-9.897, -4.446, -17.182], [-7.04, -3.308, -17.188], [-1.291, -1.006, -17.148], [-4.731, -5.582, -17.12], [-4.163, -2.163, -17.092], [-9.3, -6.412, -15.901], [-8.747, -2.919, -15.885], [-6.395, -5.284, -15.882], [-4.114, -7.488, -15.858], [-3.603, -4.044, -15.833], [-5.838, -1.844, -15.826], [-3.002, -0.726, -15.828], [-7.463, -6.888, -15.199], [-6.964, -3.459, -15.136], [-9.792, -4.511, -15.121], [-6.331, 0.012, -15.116], [-1.164, -1.035, -15.086], [-4.608, -5.65, -15.035], [-4.071, -2.22, -14.938], [-7.988, -5.105, -14.647], [-7.391, -1.635, -14.51], [-10.779, -6.135, -14.483], [-2.197, -2.571, -14.461], [-5.233, -3.834, -14.318], [-5.718, -7.23, -14.329], [-4.588, -0.05, -12.922], [-3.181, -4.089, -12.715], [-11.538, -7.988, -12.687], [-8.476, -3.892, -12.678], [-4.003, -2.022, -11.503], [-8.069, -6.04, -11.455], [-3.901, -5.998, -11.331], [-8.071, -1.915, -11.297], [-6.019, -6.018, -10.049], [-5.998, -2.098, -9.99], [-2.062, -1.88, -9.935], [-9.967, -6.034, -9.866], [-6.017, -4.061, -8.545], [-2.005, -3.959, -8.544], [-5.984, -0.064, -8.54], [-6.029, -7.948, -8.509], [-8.027, -3.993, -7.115], [-8.006, -0.007, -7.12], [-4.009, -4.02, -7.112], [-8.025, -8.017, -7.081], [-4.004, -6.026, -5.686], [-8.034, -6.0, -5.68], [-8.025, -2.0, -5.679], [-4.01, -2.013, -5.68], [-6.02, -2.007, -4.257], [-2.007, -2.007, -4.257], [-6.02, -6.02, -4.257], [-10.033, -6.02, -4.257], [-6.02, 0.0, -2.838], [-2.007, 0.0, -2.838], [-6.02, -4.013, -2.838], [-10.033, -4.013, -2.838], [-4.013, -4.013, -1.419], [-8.027, -4.013, -1.419], [0.0, 0.0, -1.419], [-4.013, 0.0, -1.419], [-4.013, -2.007, 0.0], [-8.027, -2.007, 0.0], [-4.013, -6.02, 0.0], [-8.027, -6.02, 0.0], [-10.033, -6.02, 1.419], [-6.02, -6.02, 1.419], [-6.02, -2.007, 1.419], [-2.007, -2.007, 1.419], [-10.033, -4.013, 2.838], [-6.02, -4.013, 2.838], [-6.02, 0.0, 2.838], [-2.007, 0.0, 2.838], [-8.027, -8.027, 4.257], [-4.013, -8.027, 4.257], [-4.013, -4.013, 4.257], [-8.027, -4.013, 4.257], [-8.034, -6.017, 5.676], [-4.03, -6.016, 5.688], [-4.008, -2.016, 5.68], [-8.029, -2.003, 5.688], [-6.042, -5.946, 7.112], [-10.04, -6.079, 7.104], [-2.013, -2.072, 7.117], [-6.011, -1.961, 7.11], [-6.071, -8.018, 8.418], [-10.02, -4.124, 8.554], [-6.031, -3.912, 8.566], [-6.002, -0.006, 8.611], [-0.092, -0.05, 9.863], [-4.003, -4.039, 9.959], [-7.959, -7.982, 10.015], [-8.027, -4.026, 10.054], [-4.447, -6.107, 11.239], [-8.761, -1.974, 11.272], [-3.494, -2.011, 11.311], [-7.314, -5.99, 11.446], [-5.56, -1.004, 12.579], [-10.326, -6.996, 12.84], [-6.834, -2.561, 12.914], [-9.808, -3.692, 12.932], [-1.17, -0.112, 13.048], [-4.611, -4.606, 13.082], [-8.526, -7.489, 13.535], [-7.961, -4.082, 13.523], [-7.329, -0.628, 13.557], [-2.824, -5.222, 13.616], [-5.054, -2.801, 13.659], [-5.669, -6.286, 13.662], [-2.154, -1.759, 13.671], [-8.993, -5.662, 14.312], [-6.732, -7.919, 14.364], [-6.161, -4.419, 14.38], [-3.858, -6.816, 14.386], [-8.377, -2.215, 14.392], [-3.254, -3.324, 14.407], [-5.546, -0.986, 14.48], [-7.841, -4.117, 15.63], [-8.409, -7.547, 15.638], [-7.265, -0.685, 15.655], [-2.685, -5.274, 15.673], [-4.961, -2.965, 15.7], [-2.094, -1.826, 15.711], [-5.541, -6.413, 15.713], [-5.456, -1.116, 16.442], [-6.61, -8.002, 16.429], [-3.733, -6.868, 16.427], [-8.89, -5.71, 16.395], [-6.041, -4.558, 16.431], [-3.155, -3.423, 16.445], [-8.31, -2.274, 16.424], [-9.94, -7.292, 17.142], [-7.087, -6.152, 17.142], [-4.218, -5.013, 17.149], [-9.361, -3.867, 17.148], [-6.5, -2.712, 17.155], [-3.638, -1.57, 17.159], [-0.775, -0.426, 17.149], [-5.336, -1.229, 18.484], [-6.485, -8.106, 18.468], [-3.618, -6.96, 18.462], [-8.781, -5.809, 18.448], [-5.914, -4.668, 18.47], [-3.041, -3.519, 18.475], [-8.203, -2.374, 18.469], [-9.835, -7.406, 19.185], [-6.978, -6.257, 19.188], [-4.104, -5.114, 19.183], [-9.258, -3.967, 19.192], [-6.398, -2.823, 19.196], [-3.527, -1.672, 19.199], [-0.662, -0.529, 19.19], [-10.316, -5.556, 19.9], [-7.45, -4.414, 19.929], [-4.582, -3.269, 19.911], [-1.713, -2.118, 19.924], [-6.876, -0.972, 19.918], [-8.024, -7.851, 19.92], [-5.162, -6.702, 19.899], [-9.724, -7.522, 21.226], [-6.866, -6.355, 21.233], [-3.983, -5.218, 21.219], [-9.14, -4.068, 21.24], [-6.286, -2.937, 21.238], [-3.408, -1.773, 21.238], [-0.545, -0.639, 21.232], [-10.189, -5.669, 21.934], [-7.342, -4.511, 21.986], [-4.471, -3.371, 21.943], [-1.592, -2.231, 21.97], [-6.764, -1.102, 21.957], [-7.916, -7.949, 21.961], [-5.051, -6.811, 21.928]]}, "structure_relaxed_in_r2scan": {"lattice_angstrom": [[-8.027, 0.0, 0.0], [-4.013, -8.027, 0.0], [-3.57, -0.442, 39.777]], "species": ["H", "H", "H", "H", "H", "H", "H", "H", "H", "H", "H", "H", "H", "H", "Hf", "Hf", "Hf", "Hf", "Hf", "Hf", "Hf", "H", "H", "H", "H", "H", "H", "Ge", "Ge", "Ge", "Ge", "Ge", "Ge", "Ge", "Ge", "Ge", "Ge", "Ge", "Ge", "Ge", "Ge", "Ge", "Ge", "Ge", "Ge", "Ge", "Ge", "Ge", "Ge", "Ge", "Ge", "Ge", "Ge", "Ge", "Ge", "Ge", "Ge", "Ge", "Ge", "Ge", "Ge", "Ge", "Ge", "Ge", "Ge", "Ge", "Ge", "Ge", "Ge", "Ge", "Ge", "Ge", "Ge", "Ge", "Ge", "Ge", "Ge", "Ge", "Ge", "Ge", "Ge", "Ge", "Ge", "Ge", "Ge", "Ge", "Ge", "Ge", "Ge", "Ge", "Ge", "Ge", "Ge", "Ge", "Ge", "Ge", "Ge", "Ge", "Ge", "H", "H", "H", "H", "H", "H", "Hf", "Hf", "Hf", "Hf", "Hf", "Hf", "Hf", "H", "H", "H", "H", "H", "H", "H", "H", "H", "H", "H", "H", "H", "H", "Hf", "Hf", "Hf", "Hf", "Hf", "Hf", "Hf", "H", "H", "H", "H", "H", "H", "H", "H", "H", "H", "H", "H", "H", "H", "Hf", "Hf", "Hf", "Hf", "Hf", "Hf", "Hf", "H", "H", "H", "H", "H", "H", "H", "H", "H", "H", "H", "H", "H", "H", "Hf", "Hf", "Hf", "Hf", "Hf", "Hf", "Hf"], "cartesian_positions_angstrom": [[-7.592, -6.786, -17.158], [-10.455, -7.905, -17.147], [-9.886, -4.477, -17.143], [-7.016, -3.346, -17.131], [-1.282, -1.04, -17.086], [-4.715, -5.615, -17.038], [-4.161, -2.199, -17.026], [-9.288, -6.382, -15.867], [-8.737, -2.91, -15.844], [-6.37, -5.275, -15.84], [-4.1, -7.479, -15.813], [-3.596, -4.059, -15.785], [-5.832, -1.85, -15.796], [-2.999, -0.722, -15.759], [-7.432, -6.844, -15.17], [-6.948, -3.452, -15.117], [-9.775, -4.511, -15.103], [-6.298, 0.026, -15.109], [-1.13, -1.036, -15.07], [-4.596, -5.652, -14.964], [-4.067, -2.235, -14.907], [-7.976, -5.1, -14.607], [-7.365, -1.625, -14.491], [-10.751, -6.138, -14.433], [-2.2, -2.549, -14.409], [-5.27, -3.851, -14.21], [-5.723, -7.243, -14.28], [-4.606, -0.094, -12.968], [-3.162, -4.075, -12.698], [-11.525, -7.972, -12.706], [-8.538, -3.924, -12.647], [-4.012, -2.019, -11.506], [-8.063, -6.07, -11.499], [-3.944, -6.001, -11.349], [-8.092, -1.922, -11.324], [-6.048, -6.022, -10.033], [-6.01, -2.085, -10.002], [-2.071, -1.894, -9.94], [-9.972, -6.055, -9.918], [-6.033, -4.05, -8.549], [-2.003, -3.982, -8.575], [-5.997, -0.056, -8.548], [-6.042, -7.965, -8.507], [-8.039, -4.001, -7.12], [-8.016, -0.009, -7.124], [-4.008, -4.027, -7.132], [-8.039, -8.018, -7.083], [-4.004, -6.026, -5.693], [-8.039, -6.006, -5.681], [-8.027, -2.004, -5.686], [-4.01, -2.019, -5.69], [-6.02, -2.007, -4.257], [-2.007, -2.007, -4.257], [-6.02, -6.02, -4.257], [-10.033, -6.02, -4.257], [-6.02, 0.0, -2.838], [-2.007, 0.0, -2.838], [-6.02, -4.013, -2.838], [-10.033, -4.013, -2.838], [-4.013, -4.013, -1.419], [-8.027, -4.013, -1.419], [0.0, 0.0, -1.419], [-4.013, 0.0, -1.419], [-4.013, -2.007, 0.0], [-8.027, -2.007, 0.0], [-4.013, -6.02, 0.0], [-8.027, -6.02, 0.0], [-10.033, -6.02, 1.419], [-6.02, -6.02, 1.419], [-6.02, -2.007, 1.419], [-2.007, -2.007, 1.419], [-10.033, -4.013, 2.838], [-6.02, -4.013, 2.838], [-6.02, 0.0, 2.838], [-2.007, 0.0, 2.838], [-8.027, -8.027, 4.257], [-4.013, -8.027, 4.257], [-4.013, -4.013, 4.257], [-8.027, -4.013, 4.257], [-8.042, -6.019, 5.679], [-4.036, -6.017, 5.685], [-4.009, -2.02, 5.683], [-8.039, -2.004, 5.697], [-6.046, -5.972, 7.116], [-10.054, -6.068, 7.105], [-2.022, -2.061, 7.14], [-6.013, -1.982, 7.108], [-6.074, -8.018, 8.464], [-10.028, -4.116, 8.569], [-6.035, -3.941, 8.566], [-5.998, -0.014, 8.588], [-0.072, -0.053, 9.882], [-4.016, -4.031, 9.993], [-7.984, -7.976, 10.045], [-8.027, -4.036, 10.055], [-4.499, -6.128, 11.261], [-8.759, -1.998, 11.281], [-3.443, -1.993, 11.322], [-7.36, -5.966, 11.508], [-5.599, -1.041, 12.583], [-10.329, -7.022, 12.836], [-6.848, -2.573, 12.943], [-9.826, -3.73, 12.925], [-1.202, -0.136, 13.044], [-4.63, -4.635, 13.085], [-8.552, -7.561, 13.534], [-7.982, -4.084, 13.559], [-7.365, -0.644, 13.547], [-2.854, -5.248, 13.647], [-5.077, -2.845, 13.67], [-5.708, -6.308, 13.672], [-2.193, -1.804, 13.678], [-9.008, -5.705, 14.304], [-6.751, -7.961, 14.371], [-6.183, -4.438, 14.39], [-3.891, -6.844, 14.381], [-8.405, -2.23, 14.395], [-3.278, -3.373, 14.41], [-5.597, -1.033, 14.478], [-7.875, -4.114, 15.625], [-8.444, -7.559, 15.611], [-7.308, -0.681, 15.626], [-2.716, -5.284, 15.656], [-4.997, -2.957, 15.684], [-2.134, -1.826, 15.714], [-5.595, -6.416, 15.707], [-5.502, -1.113, 16.416], [-6.654, -8.004, 16.435], [-3.783, -6.877, 16.413], [-8.922, -5.715, 16.369], [-6.079, -4.554, 16.416], [-3.193, -3.429, 16.433], [-8.351, -2.273, 16.42], [-9.977, -7.296, 17.116], [-7.117, -6.155, 17.137], [-4.251, -5.024, 17.127], [-9.391, -3.88, 17.13], [-6.53, -2.72, 17.142], [-3.679, -1.582, 17.146], [-0.811, -0.432, 17.132], [-5.327, -1.209, 18.468], [-6.472, -8.086, 18.463], [-3.608, -6.936, 18.435], [-8.775, -5.787, 18.428], [-5.904, -4.646, 18.458], [-3.022, -3.499, 18.458], [-8.192, -2.35, 18.455], [-9.811, -7.388, 19.164], [-6.965, -6.236, 19.181], [-4.076, -5.093, 19.156], [-9.229, -3.948, 19.177], [-6.375, -2.803, 19.181], [-3.504, -1.651, 19.177], [-0.631, -0.508, 19.174], [-10.284, -5.54, 19.874], [-7.412, -4.398, 19.916], [-4.547, -3.252, 19.888], [-1.683, -2.097, 19.899], [-6.836, -0.959, 19.906], [-7.995, -7.839, 19.909], [-5.131, -6.682, 19.87], [-9.647, -7.49, 21.204], [-6.779, -6.314, 21.225], [-3.893, -5.172, 21.188], [-9.058, -4.023, 21.218], [-6.2, -2.896, 21.232], [-3.327, -1.721, 21.216], [-0.46, -0.597, 21.201], [-10.083, -5.627, 21.903], [-7.251, -4.47, 21.968], [-4.361, -3.324, 21.904], [-1.501, -2.181, 21.934], [-6.673, -1.061, 21.954], [-7.829, -7.9, 21.943], [-4.938, -6.764, 21.884]]}}], "notes_on_the_results": {"notes": ["the search could add or remove atoms at the chemical potentials given, as if from a reservoir, and the interface energy includes what that gained; had the two crystals been their only source, with pure elements left over, the same cells would give 1.10 J/m², or less if those elements reacted in turn", "the learned potential has this contact's own cell up to 5% from r²SCAN's, so its choice of cells, and the strain energy that the interface energy rests on, are less sure"]}, "run_times": ["structure search with the learned potential PET-MAD, 5 runs (121 to 244 atoms): 650 to 846 s each on 16 vCPUs (AMD EPYC, Intel Xeon).", "r²SCAN relaxation in our DFT code, 4 runs (121 to 175 atoms): 177 to 387 s each on 16 vCPUs (AMD EPYC, Intel Xeon).", "r²SCAN single point in our DFT code (121 atoms): 698 s on 16 vCPUs (Intel Xeon).", "r²SCAN single point in our DFT code, 3 runs (124 to 175 atoms): 195 to 458 s each on 16 vCPUs (AMD EPYC, Intel Xeon)."]}